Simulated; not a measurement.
{"formula": "RbCaYBr6", "space_group": "P-31c", "property": "Bader charges", "method": {"name": "r²SCAN+rVV10, with Bader's analysis of the density", "program": "our DFT code", "known_error": "In our tests on over 100 crystals, our DFT code's and VASP's mean charges of an element differed by 0.01 e in the median, and by about 0.3 e at most, in perchlorates, where our DFT code's match a calculation with all the electrons."}, "notes": ["A Bader charge is not an oxidation state: in a salt it's usually smaller, and in an alloy it also counts how the atoms share the space.", "Our own script averages the atoms' charges, and gives any maximum of the density on a bond between two like atoms of a non-metal or metalloid to those atoms.", "The remaining notes are on the crystal's structure and ground state.", "The gap of a halide in r²SCAN+rVV10 is typically 25 to 35% too narrow, by our tests."], "structure": {"cell": {"a": 7.393, "c": 14.17}, "sites": [["Rb", "2b", 0, 0, 0], ["Ca", "2c", "1/3", "2/3", 0.25], ["Y", "2d", "2/3", "1/3", 0.25], ["Br", "12i", 0.0087, 0.3803, 0.6347]], "relaxed_in": "r²SCAN+rVV10", "starting_structure": "a calculated one from the Alexandria database"}, "values": {"mean_charges_e": {"Rb": 0.87, "Ca": 1.56, "Y": 2.1, "Br": -0.76}, "mean_basin_volumes_Å3": {"Rb": 29.6, "Ca": 13.7, "Y": 14.8, "Br": 44.2}}, "ground_state": {"method": "r²SCAN+rVV10", "program": "our DFT code", "energy_above_hull_meV_per_atom": 14, "magnetic_order": "none"}, "notes_on_the_results": {"notes": ["The basins leave out 4% of the cell, where the density is under 0.001 electrons per bohr³."]}, "run_times": {"this_property": ["Our DFT code, r²SCAN+rVV10 single point with Bader charges (18 atoms, 75 k-points): 21 s on 16 vCPUs (Intel Xeon)."]}}